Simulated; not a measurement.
{"material": "amorphous In₂O₃", "defect": "Sb in place of In", "method": "These results are calculated by density functional theory, in the hybrid HSE06 unless a key names another functional. The film is modelled by 6 periodic cells, with no surface, which were chosen from 8 for a low energy and a wide gap. First the learned potential PET-MAD-S 1.6 quenched them from the melt at about 60 K/ps, with springs to keep hot anions from pairing. r²SCAN then aged each by keeping whichever of over 100 local disturbances lowered it, and r²SCAN+rVV10 relaxed it to zero stress. Plain r²SCAN then relaxed its atoms once more. Each site is a random In atom of a cell. The film only relaxes about the defect, and isn't melted or annealed with it, so an impurity that was there during growth may be bonded otherwise. Our plane-wave PAW DFT code relaxed each charge at fixed volume and spin, first in r²SCAN (500 eV) from distorted starts and from the neighbouring charges' structures, and then in HSE06 (450 eV) from the best of those, at the k-point (¼, ¼, ¼), with Γ too for the band edges. Spin–orbit coupling and zero-point motion are left out. Charged cells have Kumagai and Oba's correction, and vertical levels that of Gake et al., both in our own code, with the film's dielectric constants from perturbation theory in r²SCAN, at Γ in one to three of its cells.", "known_error": "In our tests, mostly on vacancies, H and main-group guests in oxides and nitrides, a site's thermodynamic level in HSE06 moved by 0.05 eV in VASP at the same structures (root mean square), by 0.2 in a cell four times as large, and by 0.2 with 60% more starts, which moved a mean of six sites by 0.1. Most hardly moved, and a few by 1 eV or more. Those starts moved HSE06's vertical levels by 0.4 eV, and formation energies in both HSE06 and r²SCAN by 0.2, apart from two sites in Si₃N₄. Where we compared them, HSE06's gaps of such cells lay from about 1.5 eV under measured ones (SiO₂ and AlN) to about 1 over (Nb₂O₅), so whether a level near an edge is in a real film's gap isn't settled.", "check_against_measurements": "In HSE06, eleven vertical levels in amorphous oxides were 0.9 eV from measured absorption, photoemission and detrapping energies (root mean square), which misses our bar of 0.6, though an absorption also has the attraction that these leave out. The error in a change was 1.2 eV, against 2.1 for predicting none. HSE06's thermodynamic levels in two silicate glasses failed against redox potentials in melts: under 80% of pairs were in order, and changes were worse than predicting none. A melt compensates each charge and these cells don't, and the errors follow the defect's charge, by about 1 eV for each unit.", "definitions": "A level is the Fermi level at which two relaxed charges are equal in energy, whatever barrier lies between them. A vertical level keeps the atoms of its first charge, and has no attraction between electron and hole. Each method's edges are its own highest filled and lowest empty levels of the same cell with nothing added. They can be tail states, and they and the film's own traps can lie on the miscoordinated atoms that a fast quench leaves. U is the level at which a charge gains an electron less that at which it loses one. It is given only at sites where every carrier is on or beside the defect, and the spin on the Sb changes in both steps with no bond between anions made or broken, so its mean needn't be the difference of the mean levels. A carrier counts as spread if under about half of it lies in a sphere of 15 atoms' volume. So small a cell can't hold a shallow, hydrogen-like state. A state with no unpaired electron is spin-restricted. Each method has its own state of each charge, which is the lowest that it found, except that one with a spread carrier has to be 0.7 eV lower to count, and one with a carrier trapped elsewhere 0.5 eV. Charges that weren't tried can be lower, as the film itself can trap further carriers. A bond is any contact within 0.45 Å of the covalent radii's sum that no third atom bridges at over 80°. Formation energies have the Fermi level at the method's own valence edge, and exchange atoms with rhombohedral Sb and tetragonal In. They leave out what the glass itself gained, where undoing the defect shows a gain. If the Sb held all the change, its formal valence would be the charge plus 3. An atom's spin or share is that in its Voronoi cell.", "charges_tried": ["+2", "+1", "0", "−1"], "site": "1 of 6", "place_angstrom": [9.14, 10.82, 5.7], "bonds_of_the_In_that_was_there_in_r2scan": "O at 2.16, O at 2.16, O at 2.18, O at 2.18, O at 2.23, O at 2.26 Å", "the_host_cells_atoms_by_number_of_bonds_in_r2scan": {"In": {"5": 13, "6": 28, "7": 1}, "O": {"3": 12, "4": 51}}, "structure_before_relaxing_made_from_the_r2scan_host": {"lattice_angstrom": [[11.032, 0.12, -0.12], [0.121, 11.403, -0.137], [-0.122, -0.139, 10.785]], "positions_angstrom": {"In1": [1.84, 6.7, 9.29], "In2": [9.65, 4.87, 6.31], "In3": [7.88, 2.33, 7.94], "In4": [6.54, 10.0, 7.52], "In5": [6.27, 4.1, 5.9], "In6": [10.49, 5.0, 2.98], "In7": [1.48, 9.78, 8.03], "In8": [4.71, 3.44, 9.56], "In9": [9.07, 2.32, 4.21], "In10": [7.63, 8.54, 10.56], "In11": [1.3, 7.07, 5.53], "In12": [3.9, 9.38, 10.35], "In13": [7.4, 5.58, 8.67], "In14": [5.98, 8.79, 2.44], "In15": [9.4, 11.39, 9.0], "In16": [10.43, 6.89, 0.0], "In17": [6.09, 0.4, -0.04], "In18": [8.51, 10.86, 2.52], "In19": [4.2, 5.75, 4.13], "In20": [5.63, 0.68, 4.68], "In21": [3.38, 11.33, 2.55], "In22": [8.11, 2.72, 0.98], "In23": [0.84, 10.87, 4.02], "In24": [10.73, 3.53, 9.24], "In25": [0.56, 1.65, 6.93], "In26": [2.47, 4.25, 6.71], "In27": [9.64, 7.98, 3.02], "In28": [0.61, 9.61, 0.47], "In29": [5.18, 3.11, 2.17], "In30": [4.46, 6.92, 7.6], "In31": [0.08, 1.75, 1.26], "In32": [7.37, 5.61, 2.56], "In33": [3.83, 9.44, 5.34], "In34": [2.07, 2.82, 3.87], "In35": [2.38, 7.63, 2.38], "In36": [2.73, 0.99, 10.05], "In37": [7.23, 7.51, 5.22], "In38": [3.84, 1.33, 7.13], "In39": [9.63, 8.28, 7.76], "In40": [2.28, 4.39, 0.65], "In41": [5.04, 6.34, 0.45], "O42": [11.32, 8.32, 9.04], "O43": [1.25, 2.34, 10.48], "O44": [8.19, 3.18, 5.94], "O45": [7.68, 1.35, 9.94], "O46": [2.03, 0.44, 7.96], "O47": [2.35, 4.81, 4.66], "O48": [10.49, 6.82, 6.45], "O49": [4.59, 5.3, 6.25], "O50": [3.22, 8.25, 8.75], "O51": [1.77, 9.74, 2.3], "O52": [2.76, 11.08, 4.61], "O53": [3.21, 3.07, 8.21], "O54": [5.43, 2.2, 6.05], "O55": [7.74, 0.29, 7.35], "O56": [4.25, 8.27, 1.21], "O57": [9.4, 1.28, 2.34], "O58": [3.17, 7.62, 4.33], "O59": [4.07, -0.02, 0.77], "O60": [2.27, 2.23, 5.83], "O61": [5.77, 9.8, 9.49], "O62": [5.76, 6.7, 9.25], "O63": [0.51, 6.91, 3.53], "O64": [2.31, 6.27, 7.27], "O65": [6.32, 3.76, 8.32], "O66": [4.71, 1.2, 9.24], "O67": [3.56, 5.47, -0.8], "O68": [9.75, 8.83, 0.98], "O69": [7.11, 10.25, 1.09], "O70": [8.75, 7.01, 9.4], "O71": [9.45, 6.16, 1.63], "O72": [8.15, 9.0, 6.35], "O73": [1.39, 7.55, 0.58], "O74": [6.29, 4.51, 0.84], "O75": [9.89, 3.36, 0.29], "O76": [3.86, 2.96, 0.55], "O77": [7.71, 0.51, 4.41], "O78": [5.44, 8.33, 6.4], "O79": [8.49, 3.82, 2.78], "O80": [10.48, 10.32, 7.35], "O81": [6.51, 1.6, 1.68], "O82": [0.45, 3.77, 7.38], "O83": [7.8, 9.0, 3.48], "O84": [1.85, 9.01, 6.16], "O85": [5.81, 4.33, 3.77], "O86": [10.61, 3.81, 4.65], "O87": [10.48, 0.92, 5.24], "O88": [7.49, 5.86, 6.55], "O89": [0.61, 5.17, 10.15], "O90": [10.02, 1.73, 8.23], "O91": [4.06, 1.83, 3.42], "O92": [5.01, 10.98, 6.34], "O93": [8.71, 6.36, 4.12], "O94": [8.34, 9.6, 8.96], "O95": [6.86, 7.3, 1.11], "O96": [2.03, 10.34, 10.03], "O97": [5.9, 6.99, 3.65], "O98": [10.11, 9.96, 3.85], "O99": [1.35, 1.07, 2.79], "O100": [1.04, 3.75, 2.24], "O101": [5.05, 10.3, 3.54], "O102": [3.52, 5.69, 2.01], "O103": [8.98, 4.29, 8.34], "O104": [10.66, 11.5, -0.05], "Sb105": [9.14, 10.82, 5.7]}}, "gap_in_hse06_ev": 2.2, "gap_in_r2scan_ev": 1.18, "levels": [{"charges": "+2/+1", "above_valence_edge_in_hse06_ev": null, "below_conduction_edge_in_hse06_ev": null, "notes_on_hse06": ["Here there is no value, as a carrier is spread over the cell at charge +1."]}, {"charges": "+1/0", "above_valence_edge_in_hse06_ev": null, "below_conduction_edge_in_hse06_ev": null, "notes_on_hse06": ["Here there is no value, as a carrier is spread over the cell at charge +1."]}, {"charges": "0/−1", "above_valence_edge_in_hse06_ev": null, "below_conduction_edge_in_hse06_ev": null, "notes_on_hse06": ["Here there is no value, as a carrier is spread over the cell at charge −1."]}, {"charges": "+2/0", "above_valence_edge_in_hse06_ev": 2.43, "below_conduction_edge_in_hse06_ev": -0.24, "above_valence_edge_in_r2scan_ev": 1.73, "notes_on_hse06": ["Here it lies above the conduction edge, so charge 0 is at best metastable."]}], "vertical_levels": [{"from_charge": "0", "to_charge": "+1", "above_valence_edge_in_hse06_ev": 0.72, "below_conduction_edge_in_hse06_ev": 1.47}], "states_in_hse06": [{"charge": "+2", "unpaired_electrons": 0, "lowest_of_the_charges_tried_at_fermi_levels": "throughout the gap", "formation_energy_in_r2scan_ev": -1.79, "correction_included_in_hse06_ev": 0.48, "bonds_of_the_added_Sb": "O at 1.99, O at 2.01, O at 2.01, O at 2.01, O at 2.02, O at 2.03 Å", "unpaired_electrons_tried_in_either_method": [0], "starts": {"HSE06": 1, "r²SCAN": 7}, "largest_force_ev_per_angstrom": 0.024, "relaxed_positions_of_atoms_that_moved_over_0.15_angstrom": {"In10": [7.25, 8.45, 10.3], "In18": [8.65, 10.71, 2.27], "O47": [2.46, 4.71, 4.63], "O55": [7.84, 0.27, 7.18], "O68": [9.89, 9.06, 1.3], "O72": [8.18, 9.13, 6.2], "O77": [7.83, 0.31, 4.47], "O80": [10.38, 10.33, 7.22], "O87": [10.36, 0.87, 5.36], "O98": [10.2, 9.88, 4.25]}}, {"charge": "+1", "unpaired_electrons": 1, "carriers": "some spread over the cell", "bonds_of_the_added_Sb": "O at 2.00, O at 2.01, O at 2.02, O at 2.02, O at 2.03, O at 2.04 Å", "atoms_with_most_spin": [{"atom": "In20", "spin": 0.02, "from_the_added_atom_angstrom": 3.7, "bonds": "O at 2.05, O at 2.14, O at 2.17, O at 2.22, O at 2.39 Å"}], "unpaired_electrons_tried_in_either_method": [1], "starts": {"HSE06": 2, "r²SCAN": 10}, "largest_force_ev_per_angstrom": 0.02, "relaxed_positions_of_atoms_that_moved_over_0.15_angstrom": {"In10": [7.25, 8.45, 10.3], "In18": [8.65, 10.71, 2.27], "O55": [7.85, 0.27, 7.19], "O68": [9.89, 9.06, 1.3], "O72": [8.18, 9.13, 6.21], "O77": [7.84, 0.31, 4.46], "O80": [10.38, 10.33, 7.23], "O87": [10.37, 0.87, 5.35], "O98": [10.2, 9.87, 4.25]}}, {"charge": "0", "unpaired_electrons": 0, "carriers": "on or beside the defect", "formation_energy_in_r2scan_ev": 1.67, "bonds_of_the_added_Sb": "O at 1.99, O at 2.06, O at 2.23, O at 2.25 Å", "other_minima": [{"uncorrected_energy_over_this_in_hse06_ev": 1.12, "unpaired_electrons": 2, "carriers": "some away from the defect"}], "unpaired_electrons_tried_in_either_method": [0, 2], "starts": {"HSE06": 2, "r²SCAN": 29}, "largest_force_ev_per_angstrom": 0.008, "relaxed_positions_of_atoms_that_moved_over_0.15_angstrom": {"O51": [1.93, 9.73, 2.24], "O55": [7.79, 0.23, 7.21], "O68": [9.77, 8.71, 0.81], "O72": [8.06, 8.9, 6.51], "O77": [7.63, 0.67, 4.31], "O98": [10.31, 10.01, 3.13]}}, {"charge": "−1", "unpaired_electrons": 1, "carriers": "some spread over the cell", "bonds_of_the_added_Sb": "O at 1.99, O at 2.06, O at 2.23, O at 2.25 Å", "atoms_with_most_spin": [{"atom": "In8", "spin": 0.02, "from_the_added_atom_angstrom": 7.0, "bonds": "O at 2.03, O at 2.06, O at 2.12, O at 2.25, O at 2.31 Å"}], "unpaired_electrons_tried_in_either_method": [1], "starts": {"HSE06": 2, "r²SCAN": 20}, "largest_force_ev_per_angstrom": 0.026, "relaxed_positions_of_atoms_that_moved_over_0.15_angstrom": {"O51": [1.94, 9.73, 2.25], "O55": [7.8, 0.23, 7.21], "O68": [9.76, 8.71, 0.8], "O72": [8.06, 8.9, 6.51], "O77": [7.63, 0.67, 4.31], "O98": [10.32, 10.02, 3.1]}}]}